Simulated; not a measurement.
{"formula": "Ag4Au4Bi", "space_group": "I4/mmm", "property": "Mössbauer parameters", "of": {"nucleus": "197Au"}, "method": {"name": "r²SCAN", "program": "dft", "known_error": "Those of linear gold(I) were 11 to 38% too small, and those of square-planar gold(III) up to 1.9 mm/s off, most of all where the measured one is near zero."}, "notes": ["Spin–orbit coupling is left out, which can move the gradients at and beside Au and Bi. In our tests it moved some heavy elements' by next to nothing, and Bi's in Bi₂Se₃ by over half."], "values": {"sites": {"Au": {"isomer_shift_mm_per_s": null, "quadrupole_splitting_mm_per_s": -0.28, "Vzz_1e21_V_per_m2": -2.63, "asymmetry": 0.14, "Vzz_axis": "along c"}}}, "structure": {"cell": {"a": 8.852, "c": 4.305}, "sites": [["Ag", "8h", 0.3259, 0.3259, 0], ["Au", "8i", 0.3388, 0, 0], ["Bi", "2a", 0, 0, 0]], "relaxed_in": "r²SCAN", "starting_structure": "a calculated one from the Alexandria database"}, "ground_state": {"method": "r²SCAN", "program": "dft", "energy_above_hull_meV_per_atom": 78, "magnetic_order": "none"}, "notes_on_the_results": {"notes": ["The parameters are for atoms at rest. Velocities are for the γ ray of 77.3 keV. The splitting has the sign of eQVzz, for the ground level's tabulated quadrupole moment Q of +547 mb (Stone, IAEA, INDC(NDS)-0833, 2021).", "At Au the isomer shift comes out as +0.58 mm/s.", "At Au, a coarser mesh of k-points changes the quadrupole splitting by 0.02 mm/s.", "By Löwdin's projections in the DFT code, Au's d orbitals hold 9.78 electrons, and dxy + dx²−y² − (dxz + dyz)/2 − dz² is −0.02, with z along the axis of Vzz. These counts move charge from anions to cations, so they compare only between sites with like neighbours, and to about 0.03 electron. A positive imbalance makes Vzz more positive, but uneven p orbitals, which aren't counted, often outweigh it.", "The isomer shift is against a source in Pt, from the density at the nucleus by a straight line that is fitted to the measured shifts of 12 sites. It misses those by nearly a fifth of their range, so the shift isn't given as a value."]}, "run_times": {"this_property": ["r²SCAN single point with electric field gradients (9 atoms, 2,560 k-points): 3.0 min on 4 vCPUs (Intel Xeon).", "r²SCAN single point with electric field gradients on a coarser k-mesh as a check (9 atoms, 1,215 k-points): 42 s on 4 vCPUs (Intel Xeon).", "r²SCAN single point (9 atoms, 648 k-points): 50 s on 4 vCPUs (Intel Xeon).", "Together these used 18 vCPU-minutes."]}}